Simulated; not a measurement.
{"formula": "Mg2InSbN4", "space_group": "Pmn2_1", "property": "surface energy and band edges", "of": {"face": "(1 0 0)", "terminations": ["InSbN2, with N at 1.61 Å beneath it as cut", "N, with 2 Mg at 0.10 Å beneath it as cut"]}, "method": {"name": "r²SCAN on a slab", "program": "dft"}, "notes": ["The cut breaks 6.1 Mg–N (2.08 to 2.09 Å), 3.1 In–N (2.17 Å) and 3.1 Sb–N (2.00 Å) bonds per nm², for the two new faces together.", "The slab's two sides differ, so its energy and stress are their means, and any pair of numbers is in the order of the terminations.", "The slab is bare and stoichiometric. A learned potential (PET-OMat) chose its cut.", "The values leave out spin–orbit coupling.", "The remaining notes are on the crystal's structure and ground state.", "The gap in r²SCAN is typically 20 to 30% too narrow, by our tests."], "caution": "Some of these results are doubtful; see the notes after them.", "values": {"mean_surface_energy_J_per_m2": null, "ionisation_energy_eV": null, "electron_affinity_eV": null}, "structure": {"cell": {"a": 6.831, "b": 5.943, "c": 5.486}, "sites": [["Mg", "4b", 0.2492, 0.167, 0], ["In", "2a", 0, 0.3351, 0.4989], ["Sb", "2a", 0, 0.6701, 0.9952], ["N", "2a", 0, 0.349, 0.1022], ["N", "2a", 0, 0.6779, 0.632], ["N", "4b", 0.2355, 0.8337, 0.1177]], "relaxed_in": "r²SCAN", "starting_structure": "a calculated one from the Alexandria database", "slab": {"atoms": 48, "thickness_A": 20.5, "surface_cell": {"a": 5.49, "b": 5.94, "gamma": 90.0}}}, "ground_state": {"method": "r²SCAN", "program": "dft", "energy_above_hull_meV_per_atom": 7, "magnetic_order": "none"}, "notes_on_the_results": {"notes": ["As cut, the slab has an electric field inside, from a polar cut or from charge that passes between its sides, and it wasn't relaxed. Another termination of this face needn't have one. Such a field tilts a slab's levels, and makes its energy depend on its thickness. So its figures are unreliable, and none is given as a value."], "on_the_method": {"known_error": "None applies, since it gives no value."}}, "run_times": {"this_property": ["The learned potential PET-OMat, first guess at the structure, which DFT may not use (16 atoms): 6 s on 4 vCPUs (AMD EPYC).", "The learned potential PET-OMat, screening and relaxations of candidate slabs, 4 runs (at most 128 atoms): from 92 s (1 face) to 7.0 min (13 faces) on 16 vCPUs, summing to 12 min.", "r²SCAN relaxation in a fixed cell, 4 runs (cell with vacuum): from 18 s (32 atoms, 9 k-points, 4 steps) to 42 s (80 atoms, 6 k-points, 4 steps) on 16 vCPUs, summing to 2.0 min.", "r²SCAN single point, 8 runs: from 13 s (16 atoms, 72 k-points) to 50 s (48 atoms, 12 k-points, cell with vacuum) on 4 vCPUs (AMD EPYC), summing to 3.1 min.", "r²SCAN single point, 8 runs: from 22 s (48 atoms, 12 k-points, cell with vacuum) to 2.5 min (48 atoms, 100 k-points, cell with vacuum) on 16 vCPUs (AMD EPYC), summing to 7.4 min.", "r²SCAN single point with band energies, 2 runs (12 k-points, cell with vacuum): 44 s (48 atoms, bands at 22 k-points) and 89 s (80 atoms, bands at 18 k-points) on 16 vCPUs (AMD EPYC).", "r²SCAN single point with band energies, 2 runs (16 atoms, bands at 1 k-point): 13 s (36 k-points) and 15 s (54 k-points) on 4 vCPUs (AMD EPYC).", "HSE06 single point (16 atoms, 54 k-points): 24 s on 16 vCPUs (AMD EPYC).", "HSE06 single point, 2 runs (6 k-points, cell with vacuum): 3.1 min (32 atoms) and 18 min (48 atoms) on 16 vCPUs (AMD EPYC).", "Together these used 12 vCPU-hours.", "These runs were for 4 cuts of its faces together."]}}